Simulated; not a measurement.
{"formula": "Ag4Zn3", "space_group": "I4/mmm", "property": "relaxed structure and formation energy", "method": {"name": "r²SCAN", "program": "dft", "known_error": "On alloys and other crystals with few anions or none in our tests, it missed measured formation enthalpies by 0.05 eV per atom and volumes by 1.5% on average. Its competing phases and elements may have used any of our builds. Put on one zero, their energies agreed within 0.13 meV per atom in nine of ten, but about one magnetic run in fifty ended in another state."}, "notes": ["A learned potential took the relaxation's first steps, and DFT finished it. No distortion of lower symmetry was looked for, except any that an order of spins or orbitals brings, so the crystal may be unstable against one.", "The hull is built from a list of measured and predicted phases of these elements, in the same method. Most of those were relaxed by a learned potential and then loosely by DFT, which in a few left the potential's cell as it was.", "In our tests the cohesive energies of 22 transition metals missed by 0.4 eV per atom on average, and a compound carries its elements' errors in proportion.", "The states at the Fermi level are averaged over about 0.1 eV.", "A label such as Ag1 counts that element's sites, in the structure's order.", "The formation energy is relative to fcc Ag and hcp Zn.", "Our list of phases has no other structure of this formula, so none was compared."], "values": {"formation_energy_eV_per_atom": -0.025, "energy_above_hull_meV_per_atom": 19, "cohesive_energy_eV_per_atom": 2.3, "band_gap_eV": 0.0, "states_at_fermi_level_per_eV_per_atom": 0.26, "unenhanced_sommerfeld_coefficient_mJ_per_K2_per_mol_of_atoms": 0.61, "density_g_per_cm3": 9.39, "volume_Å3_per_atom": 15.85, "magnetic_order": "none", "dimensions_of_bonding": 3, "is_polar": false, "nearest_neighbours_Å": {"Zn–Zn": 2.66, "Ag–Zn": 2.75}, "neighbours": {"Ag1": "4 Zn at 2.75 Å and 8 Ag (4 at 2.89 and 4 at 2.93 Å) [cuboctahedron]", "Ag2": "4 Zn at 2.75 Å and 8 Ag (4 at 2.89 and 4 at 2.93 Å) [cuboctahedron]", "Zn1": "8 Ag at 2.75 Å and 4 Zn at 2.89 Å [cuboctahedron]", "Zn2": "8 Zn (4 at 2.66 and 4 at 2.89 Å) and 4 Ag at 2.75 Å [cuboctahedron]"}, "lowest_mixture_of_other_formulas": [{"formula": "Ag2Zn", "space_group": "P-62m", "share_of_atoms": 0.536, "formation_energy_eV_per_atom": -0.038, "structure_is_from": "Alexandria"}, {"formula": "Ag6Zn7", "space_group": "R-3m", "share_of_atoms": 0.464, "formation_energy_eV_per_atom": -0.052, "structure_is_from": "Alexandria"}], "energy_above_that_mixture_meV_per_atom": 19}, "structure": {"cell": {"a": 2.894, "c": 26.495}, "sites": [["Ag", "4e", 0, 0, 0.1484], ["Ag", "4e", 0, 0, 0.4306], ["Zn", "2a", 0, 0, 0], ["Zn", "4e", 0, 0, 0.2821]], "relaxed_in": "r²SCAN", "before_relaxation": {"source": "a calculated one from the Alexandria database", "space_group": "I4/mmm", "cell": {"a": 2.964, "c": 26.248}, "sites": [["Ag", "4e", 0, 0, 0.1481], ["Ag", "4e", 0, 0, 0.431], ["Zn", "2a", 0, 0, 0], ["Zn", "4e", 0, 0, 0.2823]]}}, "notes_on_the_results": {"notes": ["The relaxed crystal is itself among the listed phases, one from Alexandria.", "No lower state came from starting with parallel spins."]}, "run_times": {"relaxation_and_ground_state": ["The learned potential PET-MAD, first guess at the structure, which DFT may not use (7 atoms): 9 s on 4 vCPUs (AMD EPYC).", "r²SCAN single point, 5 runs (7 atoms): from 8 s (288 k-points, light settings) to 18 s (784 k-points) on 4 vCPUs (Intel Xeon), summing to 66 s.", "r²SCAN relaxation (7 atoms, 324 k-points, 8 steps): 30 s on 4 vCPUs (Intel Xeon).", "r²SCAN relaxation (7 atoms, 784 k-points, 8 steps): 14 s on 16 vCPUs (Intel Xeon).", "r²SCAN single point with band energies (7 atoms, 400 k-points, bands at 198 k-points): 40 s on 4 vCPUs (Intel Xeon).", "Together these used 13 vCPU-minutes."]}}